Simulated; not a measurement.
{"formula": "K2In2B2P4O16(OH)2", "space_group": "P-1", "property": "infrared spectrum", "method": {"name": "r²SCAN, from the harmonic vibrations at Γ and the Born charges", "program": "dft", "known_error": "In our tests of r²SCAN on 200 measured infrared and Raman lines of 41 crystals, half of the frequencies were within 1.6% and nine in ten within 7%, soft ones worst, but no intensity was compared with a measurement."}, "notes": ["By symmetry, the optical modes are 45Ag, seen in Raman spectra alone; and 42Au, seen in infrared spectra alone.", "Only a few kinds of bond are examined in naming a mode's motion, so it may also stretch others.", "The lines are at their harmonic, transverse frequencies. Stability away from Γ wasn't calculated. Intensities are areas, averaged over directions and for a mole of the formula as it's written. A relative one has the largest as 100, and is null where symmetry forbids the line. Only the main shares of the kinetic energy are given.", "Harmonic stretches of bonds to H lie several per cent above the real ones.", "The remaining notes are on the crystal's structure and ground state.", "The gap in r²SCAN is typically 20 to 30% too narrow, by our tests."], "caution": "Some of these results are doubtful; see the notes after them.", "structure": {"cell": {"a": 5.273, "b": 8.216, "c": 8.475, "alpha": 88.57, "beta": 79.77, "gamma": 87.03}, "sites": [["K", "2i", 0.2207, 0.3252, 0.1127], ["In", "2i", 0.2245, 0.8071, 0.2001], ["H", "2i", 0.0686, 0.8648, 0.5227], ["B", "2i", 0.3927, 0.7347, 0.5572], ["P", "2i", 0.282, 0.9332, 0.8118], ["P", "2i", 0.3058, 0.4254, 0.6981], ["O", "2i", 0.0229, 0.9785, 0.7578], ["O", "2i", 0.0583, 0.3699, 0.7996], ["O", "2i", 0.2392, 0.8058, 0.9481], ["O", "2i", 0.2205, 0.8157, 0.4569], ["O", "2i", 0.2449, 0.6045, 0.6496], ["O", "2i", 0.3689, 0.3239, 0.5423], ["O", "2i", 0.4129, 0.0811, 0.8557], ["O", "2i", 0.4694, 0.5853, 0.2108], ["O", "2i", 0.4669, 0.849, 0.6682]], "relaxed_in": "r²SCAN", "starting_structure": "a calculated one from the Materials Project"}, "values": {"infrared_active_lines": 42, "strongest_line_cm-1": 1085, "its_intensity_km_per_mol": 2942, "total_intensity_km_per_mol": 21526, "highest_polar_longitudinal_frequency_cm-1": 3729, "lines": [{"frequency_cm-1": 66, "symmetry": "Ag", "relative_intensity": null, "raman_active": true, "kinetic_energy": "O 44%, In 37%"}, {"frequency_cm-1": 76, "symmetry": "Ag", "relative_intensity": null, "raman_active": true, "kinetic_energy": "O 47%, In 38%"}, {"frequency_cm-1": 92, "symmetry": "Ag", "relative_intensity": null, "raman_active": true, "kinetic_energy": "K 43%, O 29%, In 20%"}, {"frequency_cm-1": 102, "symmetry": "Au", "relative_intensity": 1, "raman_active": false, "kinetic_energy": "K 77%"}, {"frequency_cm-1": 105, "symmetry": "Ag", "relative_intensity": null, "raman_active": true, "kinetic_energy": "K 56%, O 23%, In 17%"}, {"frequency_cm-1": 112, "symmetry": "Au", "relative_intensity": 3, "raman_active": false, "kinetic_energy": "O 73%", "motion": "bends H₂B₂P₄O₁₈ groups"}, {"frequency_cm-1": 115, "symmetry": "Ag", "relative_intensity": null, "raman_active": true, "kinetic_energy": "O 67%, K 20%", "motion": "bends H₂B₂P₄O₁₈ groups"}, {"frequency_cm-1": 126, "symmetry": "Au", "relative_intensity": 1, "raman_active": false, "kinetic_energy": "K 56%, O 32%"}, {"frequency_cm-1": 127, "symmetry": "Ag", "relative_intensity": null, "raman_active": true, "kinetic_energy": "K 39%, O 36%, In 18%"}, {"frequency_cm-1": 130, "symmetry": "Ag", "relative_intensity": null, "raman_active": true, "kinetic_energy": "K 75%, O 16%"}, {"frequency_cm-1": 136, "symmetry": "Au", "relative_intensity": 2, "raman_active": false, "kinetic_energy": "K 87%"}, {"frequency_cm-1": 138, "symmetry": "Au", "relative_intensity": 3, "raman_active": false, "kinetic_energy": "O 52%, K 30%"}, {"frequency_cm-1": 146, "symmetry": "Ag", "relative_intensity": null, "raman_active": true, "kinetic_energy": "O 65%, K 16%", "motion": "bends H₂B₂P₄O₁₈ groups"}, {"frequency_cm-1": 153, "symmetry": "Ag", "relative_intensity": null, "raman_active": true, "kinetic_energy": "O 38%, K 29%, In 22%"}, {"frequency_cm-1": 155, "symmetry": "Au", "relative_intensity": 0, "raman_active": false, "kinetic_energy": "O 69%, P 23%", "motion": "bends H₂B₂P₄O₁₈ groups"}, {"frequency_cm-1": 171, "symmetry": "Ag", "relative_intensity": null, "raman_active": true, "kinetic_energy": "O 74%", "motion": "bends H₂B₂P₄O₁₈ groups"}, {"frequency_cm-1": 173, "symmetry": "Au", "relative_intensity": 12, "raman_active": false, "kinetic_energy": "O 61%, In 31%"}, {"frequency_cm-1": 184, "symmetry": "Ag", "relative_intensity": null, "raman_active": true, "kinetic_energy": "O 71%", "motion": "bends H₂B₂P₄O₁₈ groups"}, {"frequency_cm-1": 186, "symmetry": "Au", "relative_intensity": 6, "raman_active": false, "kinetic_energy": "O 71%, In 17%", "motion": "bends H₂B₂P₄O₁₈ groups"}, {"frequency_cm-1": 194, "symmetry": "Au", "relative_intensity": 3, "raman_active": false, "kinetic_energy": "O 72%, In 20%", "motion": "bends H₂B₂P₄O₁₈ groups"}, {"frequency_cm-1": 197, "symmetry": "Ag", "relative_intensity": null, "raman_active": true, "kinetic_energy": "O 76%", "motion": "bends H₂B₂P₄O₁₈ groups"}, {"frequency_cm-1": 209, "symmetry": "Au", "relative_intensity": 2, "raman_active": false, "kinetic_energy": "O 61%, In 26%", "motion": "bends H₂B₂P₄O₁₈ groups"}, {"frequency_cm-1": 217, "symmetry": "Ag", "relative_intensity": null, "raman_active": true, "kinetic_energy": "O 54%, In 30%"}, {"frequency_cm-1": 234, "symmetry": "Au", "relative_intensity": 8, "raman_active": false, "kinetic_energy": "O 57%, In 22%, P 15%", "motion": "bends H₂B₂P₄O₁₈ groups"}, {"frequency_cm-1": 247, "symmetry": "Ag", "relative_intensity": null, "raman_active": true, "kinetic_energy": "O 69%, P 15%", "motion": "bends H₂B₂P₄O₁₈ groups"}, {"frequency_cm-1": 254, "symmetry": "Ag", "relative_intensity": null, "raman_active": true, "kinetic_energy": "O 67%, P 23%", "motion": "bends H₂B₂P₄O₁₈ groups"}, {"frequency_cm-1": 270, "symmetry": "Au", "relative_intensity": 14, "raman_active": false, "kinetic_energy": "O 55%, H 21%", "motion": "bends H₂B₂P₄O₁₈ groups"}, {"frequency_cm-1": 274, "symmetry": "Ag", "relative_intensity": null, "raman_active": true, "kinetic_energy": "O 65%, In 18%", "motion": "bends H₂B₂P₄O₁₈ groups"}, {"frequency_cm-1": 285, "symmetry": "Au", "relative_intensity": 3, "raman_active": false, "kinetic_energy": "O 63%, H 17%, P 15%", "motion": "bends H₂B₂P₄O₁₈ groups"}, {"frequency_cm-1": 296, "symmetry": "Au", "relative_intensity": 8, "raman_active": false, "kinetic_energy": "O 75%", "motion": "bends H₂B₂P₄O₁₈ groups"}, {"frequency_cm-1": 310, "symmetry": "Ag", "relative_intensity": null, "raman_active": true, "kinetic_energy": "O 65%, P 19%", "motion": "bends H₂B₂P₄O₁₈ groups"}, {"frequency_cm-1": 315, "symmetry": "Au", "relative_intensity": 6, "raman_active": false, "kinetic_energy": "O 76%, H 17%", "motion": "bends H₂B₂P₄O₁₈ groups"}, {"frequency_cm-1": 341, "symmetry": "Ag", "relative_intensity": null, "raman_active": true, "kinetic_energy": "O 76%", "motion": "bends H₂B₂P₄O₁₈ groups"}, {"frequency_cm-1": 347, "symmetry": "Au", "relative_intensity": 5, "raman_active": false, "kinetic_energy": "O 93%", "motion": "bends H₂B₂P₄O₁₈ groups"}, {"frequency_cm-1": 355, "symmetry": "Ag", "relative_intensity": null, "raman_active": true, "kinetic_energy": "O 95%", "motion": "bends H₂B₂P₄O₁₈ groups"}, {"frequency_cm-1": 363, "symmetry": "Au", "relative_intensity": 5, "raman_active": false, "kinetic_energy": "O 70%, H 15%", "motion": "bends H₂B₂P₄O₁₈ groups"}, {"frequency_cm-1": 369, "symmetry": "Ag", "relative_intensity": null, "raman_active": true, "kinetic_energy": "O 76%", "motion": "bends H₂B₂P₄O₁₈ groups"}, {"frequency_cm-1": 381, "symmetry": "Au", "relative_intensity": 0, "raman_active": false, "kinetic_energy": "O 88%", "motion": "bends H₂B₂P₄O₁₈ groups"}, {"frequency_cm-1": 407, "symmetry": "Ag", "relative_intensity": null, "raman_active": true, "kinetic_energy": "O 49%, H 43%", "motion": "bends H₂B₂P₄O₁₈ groups"}, {"frequency_cm-1": 416, "symmetry": "Au", "relative_intensity": 2, "raman_active": false, "kinetic_energy": "O 87%", "motion": "bends H₂B₂P₄O₁₈ groups"}, {"frequency_cm-1": 422, "symmetry": "Ag", "relative_intensity": null, "raman_active": true, "kinetic_energy": "O 84%", "motion": "bends H₂B₂P₄O₁₈ groups"}, {"frequency_cm-1": 437, "symmetry": "Au", "relative_intensity": 7, "raman_active": false, "kinetic_energy": "O 96%", "motion": "bends H₂B₂P₄O₁₈ groups"}, {"frequency_cm-1": 445, "symmetry": "Ag", "relative_intensity": null, "raman_active": true, "kinetic_energy": "O 79%", "motion": "bends H₂B₂P₄O₁₈ groups"}, {"frequency_cm-1": 458, "symmetry": "Au", "relative_intensity": 3, "raman_active": false, "kinetic_energy": "O 83%", "motion": "bends H₂B₂P₄O₁₈ groups"}, {"frequency_cm-1": 470, "symmetry": "Ag", "relative_intensity": null, "raman_active": true, "kinetic_energy": "O 90%", "motion": "bends H₂B₂P₄O₁₈ groups"}, {"frequency_cm-1": 506, "symmetry": "Ag", "relative_intensity": null, "raman_active": true, "kinetic_energy": "O 66%, P 26%", "motion": "bends H₂B₂P₄O₁₈ groups"}, {"frequency_cm-1": 513, "symmetry": "Ag", "relative_intensity": null, "raman_active": true, "kinetic_energy": "O 79%", "motion": "bends H₂B₂P₄O₁₈ groups"}, {"frequency_cm-1": 516, "symmetry": "Au", "relative_intensity": 5, "raman_active": false, "kinetic_energy": "O 75%, P 16%", "motion": "bends H₂B₂P₄O₁₈ groups"}, {"frequency_cm-1": 531, "symmetry": "Au", "relative_intensity": 26, "raman_active": false, "kinetic_energy": "O 67%, P 23%", "motion": "bends H₂B₂P₄O₁₈ groups"}, {"frequency_cm-1": 537, "symmetry": "Au", "relative_intensity": 5, "raman_active": false, "kinetic_energy": "O 78%, P 18%", "motion": "bends H₂B₂P₄O₁₈ groups"}, {"frequency_cm-1": 541, "symmetry": "Ag", "relative_intensity": null, "raman_active": true, "kinetic_energy": "O 65%, P 26%", "motion": "bends H₂B₂P₄O₁₈ groups"}, {"frequency_cm-1": 546, "symmetry": "Au", "relative_intensity": 10, "raman_active": false, "kinetic_energy": "O 66%, P 30%", "motion": "bends H₂B₂P₄O₁₈ groups"}, {"frequency_cm-1": 566, "symmetry": "Ag", "relative_intensity": null, "raman_active": true, "kinetic_energy": "O 77%", "motion": "bends H₂B₂P₄O₁₈ groups"}, {"frequency_cm-1": 588, "symmetry": "Au", "relative_intensity": 17, "raman_active": false, "kinetic_energy": "O 76%, P 15%", "motion": "bends H₂B₂P₄O₁₈ groups"}, {"frequency_cm-1": 603, "symmetry": "Ag", "relative_intensity": null, "raman_active": true, "kinetic_energy": "O 73%, P 19%", "motion": "bends H₂B₂P₄O₁₈ groups"}, {"frequency_cm-1": 610, "symmetry": "Au", "relative_intensity": 3, "raman_active": false, "kinetic_energy": "O 75%, P 16%", "motion": "bends H₂B₂P₄O₁₈ groups"}, {"frequency_cm-1": 616, "symmetry": "Ag", "relative_intensity": null, "raman_active": true, "kinetic_energy": "O 77%, P 22%", "motion": "bends H₂B₂P₄O₁₈ groups"}, {"frequency_cm-1": 634, "symmetry": "Ag", "relative_intensity": null, "raman_active": true, "kinetic_energy": "O 82%", "motion": "bends H₂B₂P₄O₁₈ groups"}, {"frequency_cm-1": 634, "symmetry": "Au", "relative_intensity": 2, "raman_active": false, "kinetic_energy": "O 78%, P 18%", "motion": "bends H₂B₂P₄O₁₈ groups"}, {"frequency_cm-1": 679, "symmetry": "Ag", "relative_intensity": null, "raman_active": true, "kinetic_energy": "O 76%"}, {"frequency_cm-1": 698, "symmetry": "Au", "relative_intensity": 4, "raman_active": false, "kinetic_energy": "O 71%, P 25%"}, {"frequency_cm-1": 838, "symmetry": "Au", "relative_intensity": 23, "raman_active": false, "kinetic_energy": "B 50%, O 37%"}, {"frequency_cm-1": 875, "symmetry": "Ag", "relative_intensity": null, "raman_active": true, "kinetic_energy": "B 49%, O 45%"}, {"frequency_cm-1": 895, "symmetry": "Au", "relative_intensity": 17, "raman_active": false, "kinetic_energy": "B 45%, O 41%"}, {"frequency_cm-1": 902, "symmetry": "Ag", "relative_intensity": null, "raman_active": true, "kinetic_energy": "B 51%, O 29%"}, {"frequency_cm-1": 951, "symmetry": "Ag", "relative_intensity": null, "raman_active": true, "kinetic_energy": "O 44%, B 40%"}, {"frequency_cm-1": 968, "symmetry": "Au", "relative_intensity": 85, "raman_active": false, "kinetic_energy": "O 52%, B 26%, P 21%", "motion": "stretches P–O"}, {"frequency_cm-1": 971, "symmetry": "Au", "relative_intensity": 78, "raman_active": false, "kinetic_energy": "O 51%, B 38%", "motion": "stretches B–O antisymmetrically"}, {"frequency_cm-1": 1002, "symmetry": "Ag", "relative_intensity": null, "raman_active": true, "kinetic_energy": "O 63%, P 22%", "motion": "stretches P–O"}, {"frequency_cm-1": 1018, "symmetry": "Ag", "relative_intensity": null, "raman_active": true, "kinetic_energy": "O 71%, P 26%", "motion": "stretches P–O antisymmetrically"}, {"frequency_cm-1": 1032, "symmetry": "Au", "relative_intensity": 86, "raman_active": false, "kinetic_energy": "O 56%, P 34%", "motion": "stretches P–O antisymmetrically"}, {"frequency_cm-1": 1034, "symmetry": "Ag", "relative_intensity": null, "raman_active": true, "kinetic_energy": "O 53%, P 29%, B 16%", "motion": "stretches P–O antisymmetrically"}, {"frequency_cm-1": 1036, "symmetry": "Au", "relative_intensity": 39, "raman_active": false, "kinetic_energy": "O 62%", "motion": "stretches P–O"}, {"frequency_cm-1": 1053, "symmetry": "Ag", "relative_intensity": null, "raman_active": true, "kinetic_energy": "O 72%, P 15%", "motion": "stretches P–O"}, {"frequency_cm-1": 1072, "symmetry": "Au", "relative_intensity": 25, "raman_active": false, "kinetic_energy": "O 61%, P 31%", "motion": "stretches P–O"}, {"frequency_cm-1": 1080, "symmetry": "Ag", "relative_intensity": null, "raman_active": true, "kinetic_energy": "O 56%, P 30%", "motion": "stretches P–O antisymmetrically"}, {"frequency_cm-1": 1085, "symmetry": "Au", "relative_intensity": 100, "raman_active": false, "kinetic_energy": "O 62%, P 21%", "motion": "stretches P–O"}, {"frequency_cm-1": 1100, "symmetry": "Ag", "relative_intensity": null, "raman_active": true, "kinetic_energy": "O 65%, P 29%", "motion": "stretches P–O antisymmetrically"}, {"frequency_cm-1": 1119, "symmetry": "Au", "relative_intensity": 32, "raman_active": false, "kinetic_energy": "O 68%, P 22%", "motion": "stretches P–O"}, {"frequency_cm-1": 1128, "symmetry": "Ag", "relative_intensity": null, "raman_active": true, "kinetic_energy": "O 61%, P 25%", "motion": "stretches P–O"}, {"frequency_cm-1": 1139, "symmetry": "Au", "relative_intensity": 18, "raman_active": false, "kinetic_energy": "O 69%, P 30%", "motion": "stretches P–O antisymmetrically"}, {"frequency_cm-1": 1165, "symmetry": "Ag", "relative_intensity": null, "raman_active": true, "kinetic_energy": "O 68%, P 32%", "motion": "stretches P–O symmetrically"}, {"frequency_cm-1": 1172, "symmetry": "Au", "relative_intensity": 7, "raman_active": false, "kinetic_energy": "O 64%, P 34%", "motion": "stretches P–O antisymmetrically"}, {"frequency_cm-1": 1228, "symmetry": "Ag", "relative_intensity": null, "raman_active": true, "kinetic_energy": "H 62%, B 21%", "motion": "bends H₂B₂P₄O₁₈ groups"}, {"frequency_cm-1": 1243, "symmetry": "Au", "relative_intensity": 33, "raman_active": false, "kinetic_energy": "H 51%, B 26%, O 20%", "motion": "bends H₂B₂P₄O₁₈ groups"}, {"frequency_cm-1": 3720, "symmetry": "Ag", "relative_intensity": null, "raman_active": true, "kinetic_energy": "H 94%", "motion": "stretches O–H"}, {"frequency_cm-1": 3724, "symmetry": "Au", "relative_intensity": 23, "raman_active": false, "kinetic_energy": "H 94%", "motion": "stretches O–H"}]}, "ground_state": {"method": "r²SCAN", "program": "dft", "energy_above_hull_meV_per_atom": 0, "magnetic_order": "none"}, "notes_on_the_results": {"notes": ["The second strongest line, at 1032 cm⁻¹, is 86% as strong as the strongest, so a small error could make them change places.", "The Born charges, as means over directions and each element's atoms, are 1.22 for K, 3.41 for In, 0.49 for H, 2.63 for B, 3.50 for P and −1.64 for O. A line's dipole needn't follow from the mean Born charges, since their principal values run from 2.04 to 3.05 for B and from −3.04 to −0.83 for O."]}, "run_times": {"this_property": ["r²SCAN DFPT Γ-point phonons, permittivity and Born charges with their ground state (30 atoms, 32 k-points, further k-points of its own for the field's response): 51 s on 16 vCPUs (AMD EPYC)."]}}